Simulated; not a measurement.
{"formula": "LiHgNpCl6", "space_group": "P312", "property": "effective masses", "method": {"name": "r²SCAN+rVV10 without spin–orbit coupling or phonons, as the bare bands' conductivity masses, averaged over each edge's carriers at 300 K", "program": "The DFT code and BoltzTraP2 26.3.1"}, "notes": ["A carrier's mass is the harmonic mean over directions.", "The distance to the next band is the least at one k-point, among the states within 0.1 eV of the edge.", "The masses are averaged over magnetic domains.", "The moments are held in their order, which a real crystal may have lost at 300 K. Another order, even of nearly the same energy, can halve or double a heavy mass.", "In reality an actinide's 5f bands are much changed by spin–orbit coupling and by correlation, which are left out, so the figures for any edge that is made of them are only a rough guide.", "The remaining notes are on the crystal's structure and ground state.", "A partly filled 5f shell has several states in r²SCAN, and a calculation can end in one that is up to 0.1 eV per atom above the lowest, with another gap and another ranking of the magnetic orders.", "The ground state's moments on neptunium are the spins alone, without the orbital moments that spin–orbit coupling brings. The real moments on neptunium, and their order, may be quite different, or they may vanish.", "r²SCAN puts the filled 5f levels of neptunium too high and the empty ones too low, so the real gap may be much wider than r²SCAN's, as it was by 1.5 to 2 eV in our tests of three dioxides.", "The ground state's two gaps alone don't show whether spin–orbit coupling has inverted the bands.", "With spin–orbit coupling a gap in r²SCAN+rVV10 is usually too narrow, unless the bands are inverted, so it needn't be nearer the real one than the gap without.", "r²SCAN+rVV10 can choose the wrong magnetic order, or give one to a crystal that really has none."], "caution": "Some of these results are doubtful; see the notes after them.", "values": {"electron_mass_mₑ": 0.85, "electron_masses_by_direction_mₑ": {"in the ab plane": 0.93, "along c": 0.72}, "electron_density_of_states_mass_mₑ": 1.3, "effective_density_of_conduction_states_at_300_K_per_cm3": 3.6e+19, "distance_to_the_next_conduction_band_of_its_spin_eV": 0.04, "hole_mass_mₑ": 11, "hole_masses_by_direction_mₑ": {"in the ab plane": 12, "along c": 9.1}, "hole_density_of_states_mass_mₑ": 8.4, "effective_density_of_valence_states_at_300_K_per_cm3": 6.1e+20, "distance_to_the_next_valence_band_of_its_spin_eV": 0.08}, "structure": {"cell": {"a": 6.593, "c": 6.009}, "sites": [["Li", "1a", 0, 0, 0], ["Hg", "1d", "1/3", "2/3", 0.5], ["Np", "1e", "2/3", "1/3", 0], ["Cl", "6l", 0.3158, -0.0018, 0.252]], "relaxed_in": "r²SCAN+rVV10", "starting_structure": "a calculated one from the Alexandria database"}, "ground_state": {"method": "r²SCAN+rVV10", "program": "dft", "energy_above_hull_meV_per_atom": 92, "magnetic_order": "antiferromagnetic", "kind_of_order_is_decided_in_this_method": false}, "notes_on_the_results": {"notes": ["Spin–orbit coupling, which is left out, takes much of r²SCAN+rVV10's gap, so the real masses may be far from these, and even several times lighter.", "The gap of these bands, 0.64 eV, is well under HSE06's, 1.76, so their edges may be other states than the real ones, or have other shapes.", "The magnetic cell is twice as large as the crystal's primitive cell. That folds the bands, so the next band can be the same one, brought from another wavevector.", "The remaining notes are on the crystal's structure and ground state.", "The crystal's relaxation moved far from the starting structure.", "The crystal's strongest bonds, judged by their lengths, formed layers before its relaxation, and now form a three-dimensional network.", "Its orders lie further apart than couplings of spins could put them, mostly by their fillings of the 5f orbitals, so the order is in doubt."], "on_the_method": {"known_error": "We have no test on magnets or on bands as narrow as its holes', whose masses depend strongly on the functional, and whose real carriers often hop as small polarons."}}, "run_times": {"this_property": ["r²SCAN+rVV10 single point with band energies, 6 runs (18 atoms, 96 k-points, spin-polarised): from 12 min (bands at 39 k-points) to 21 min (bands at 320 k-points) on 16 vCPUs (Intel Xeon), summing to 1.7 h.", "BoltzTraP2, band interpolation and Boltzmann transport (18 atoms, 12 bands, 555 irreducible k-points): 27 s on 4 vCPUs (Intel Xeon).", "Together these used 28 vCPU-hours."]}}